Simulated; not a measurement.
{"formula": "Hg2MnTa2Se6", "space_group": "C2/m", "property": "relaxed structure and formation energy", "method": {"name": "r²SCAN+rVV10", "program": "our DFT code"}, "notes": ["A learned potential took the relaxation's first steps, and DFT finished it. No distortion of lower symmetry was looked for, except any that an order of spins or orbitals brings, so the crystal may be unstable against one.", "The values with spin–orbit coupling rest on a further run, with no atom moved and the spins started along c. All the others leave it out. In our tests on six compounds, our DFT code and VASP differed by 0.01 eV per atom on average in the coupling's effect on the formation energy.", "The hull is built from a list of measured and predicted phases of these elements, in the same method. Most of those were relaxed by a learned potential and then loosely by DFT, which in a few left the potential's cell as it was.", "In our tests the cohesive energies of 22 transition metals missed by 0.4 eV per atom on average, and a compound carries its elements' errors in proportion.", "A label such as Se1 counts that element's sites, in the structure's order.", "Our list of phases has no other structure of this formula, so none was compared.", "r²SCAN+rVV10 can give a metal moments that are too large, or that the real one lacks, and can choose the wrong order."], "caution": "Some of these results are doubtful; see the notes after them.", "structure": {"cell": {"a": 6.255, "b": 10.833, "c": 8.805, "beta": 104.94}, "sites": [["Hg", "4g", 0, 0.1779, 0], ["Mn", "2c", 0, 0, 0.5], ["Ta", "4h", 0, 0.3334, 0.5], ["Se", "4i", 0.275, 0, 0.3175], ["Se", "8j", 0.2355, 0.1698, 0.6815]], "relaxed_in": "r²SCAN+rVV10", "before_relaxation": {"source": "a calculated one from the Alexandria database", "space_group": "C2/m", "cell": {"a": 6.062, "b": 10.453, "c": 9.9, "beta": 104.96}, "sites": [["Hg", "4g", 0, 0.175, 0], ["Mn", "2c", 0, 0, 0.5], ["Ta", "4h", 0, 0.3306, 0.5], ["Se", "4i", 0.2517, 0, 0.3358], ["Se", "8j", 0.2325, 0.1598, 0.6676]]}}, "values": {"formation_energy_eV_per_atom": -0.624, "energy_above_hull_meV_per_atom": 106, "cohesive_energy_eV_per_atom": 4.06, "band_gap_eV": 0.0, "states_at_fermi_level_per_eV_per_atom": 0.06, "unenhanced_sommerfeld_coefficient_mJ_per_K2_per_mol_of_atoms": 0.15, "density_g_per_cm3": 7.44, "volume_Å3_per_atom": 26.2, "magnetic_order": "antiferromagnetic", "kind_of_order_is_decided_in_this_method": true, "net_moment_μB_per_formula_unit": 0.0, "formation_energy_with_spin_orbit_eV_per_atom": -0.609, "band_gap_with_spin_orbit_eV": 0.0, "states_at_fermi_level_with_spin_orbit_per_eV_per_atom": 0.07, "dimensions_of_bonding": 3, "is_polar": false, "nearest_neighbours_Å": {"Ta–Se": 2.58, "Mn–Se": 2.63, "Hg–Se": 3.31}, "neighbours": {"Hg": "6 Se (2 at 3.31, 2 at 3.47 and 2 at 3.49 Å) and 2 Hg at 3.50 Å", "Mn": "6 Se (4 at 2.63 and 2 at 2.64 Å) [MnSe₆ octahedron]", "Ta": "6 Se at 2.58 Å [TaSe₆ octahedron]", "Se1": "2 Ta at 2.58 Å, 1 Mn at 2.64 Å and 2 Hg at 3.47 Å", "Se2": "2 Ta at 2.58 Å, 1 Mn at 2.63 Å and 2 Hg at 3.31 and 3.49 Å"}, "shortest_distances_of_other_pairs_Å": {"Ta–Ta": 3.61, "Mn–Ta": 3.61}, "lowest_mixture_of_other_formulas": [{"formula": "MnTa4Se8", "space_group": "P6_3/mmc", "share_of_atoms": 0.591, "formation_energy_eV_per_atom": -0.974, "structure_is_by_analogy": true}, {"formula": "HgSe", "space_group": "P3_221", "share_of_atoms": 0.273, "formation_energy_eV_per_atom": -0.254, "structure_is_from": "the Materials Project"}, {"formula": "MnSe", "space_group": "P6_3/mmc", "share_of_atoms": 0.091, "formation_energy_eV_per_atom": -0.93, "structure_is_from": "the Materials Project"}, {"formula": "Hg", "share_of_atoms": 0.045}], "energy_above_that_mixture_meV_per_atom": 106}, "notes_on_the_results": {"notes": ["The states at the Fermi level are averaged over about 0.1 eV. Its bands overlap so little that this average may be what gives it most of them, so they and the Sommerfeld coefficient are only rough.", "Through its 6 Se, Hg shares edges with 3 Hg, 2 Mn and 4 Ta, and corners with 2 Mn and 4 Ta. Through its 6 Se, Mn shares edges with 4 Hg and 6 Ta, and corners with 4 Hg. Through its 6 Se, Ta shares edges with 4 Hg, 3 Mn and 3 Ta, and corners with 4 Hg.", "The crystal's strongest bonds, judged by their lengths, formed layers before its relaxation, and now form a three-dimensional network. A bond that joins them, Hg–Se, has shortened from 3.70 to 3.31 Å.", "The formation energy is relative to solid Hg, antiferromagnetic δ-Mn (lower in r²SCAN+rVV10 than its usual form), bcc Ta and trigonal Se.", "The HgSe in the mixture lies 24 meV per atom below its usual form, which is in space group F-43m (COD 9000047).", "It has no gap, as the valence and conduction bands overlap, by at least 0.12 eV.", "With spin–orbit coupling it has no gap, as the valence and conduction bands overlap by at least 0.13 eV. Without it there is none, as they overlap by at least 0.12 eV. The two overlaps come from different k-points, so a change in them needn't all be the coupling's.", "Its bands, in r²SCAN+rVV10, touch or overlap only slightly, and that functional can close a real gap."], "on_the_method": {"known_error": "On compounds with a large volume per atom in our tests, it missed measured formation enthalpies by 0.06 eV per atom and volumes by 1.7% on average. Its competing phases and elements may have used any of our builds. Put on one zero, their energies agreed within 0.13 meV per atom in nine of ten, but about one magnetic run in fifty ended in another state."}}, "run_times": {"relaxation_and_ground_state": ["The learned potential PET-OMat, first guess at the structure, which DFT may not use (11 atoms): 10 s on 4 vCPUs (AMD EPYC).", "Our DFT code, r²SCAN+rVV10 single point (11 atoms, 45 k-points, spin-polarised): 22 s on 4 vCPUs (AMD EPYC).", "Our DFT code, r²SCAN+rVV10 single point, 12 runs (spin-polarised, light settings): from 16 s (11 atoms, 192 k-points) to 42 s (22 atoms, 96 k-points) on 16 vCPUs (Intel Xeon), summing to 5.4 min.", "Our DFT code, r²SCAN+rVV10 relaxation, 4 runs (spin-polarised): from 17 s (11 atoms, 135 k-points, 2 steps) to 89 s (22 atoms, 144 k-points, 5 steps) on 16 vCPUs (Intel Xeon), summing to 3.5 min.", "Our DFT code, r²SCAN+rVV10 single point with band energies, 2 runs (22 atoms, 144 k-points, spin-polarised): 74 s (bands at 10 k-points) and 3.3 min (bands at 135 k-points) on 16 vCPUs (Intel Xeon).", "Our DFT code, r²SCAN+rVV10 single point with density of states (22 atoms, 45 k-points, 360-point k-mesh for the density of states, spin-polarised): 85 s on 16 vCPUs (Intel Xeon).", "Our DFT code, r²SCAN+rVV10+SOC single point with density of states (22 atoms, 45 k-points, 360-point k-mesh for the density of states): 42 min on 16 vCPUs (Intel Xeon).", "Our DFT code, r²SCAN+rVV10+SOC single point with band energies (22 atoms, 45 k-points, bands at 13 k-points): 1.9 min on 16 vCPUs (Intel Xeon).", "Together these used 16 vCPU-hours."]}}